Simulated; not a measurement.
{"formula": "Ca3Ni4Ga4", "space_group": "I-43m", "property": "surface energy and work function", "of": {"face": "(1 0 0)", "terminations": ["half a plane of Ca, with 2 Ni at 0.90 Å beneath it as cut", "half a plane of Ca, with 2 Ni at 0.90 Å beneath it as cut"]}, "method": {"name": "r²SCAN on a slab", "program": "dft", "known_error": "In our r²SCAN tests, work functions were 0.2 eV too low on average and up to 0.7 (37 faces of 16 crystals), and five elements' mean surface energies within 21% of measurement; compounds' are untested."}, "notes": ["The slab has no spin, so any moment that Ni would take up at the face is left out.", "The surface stress is rough: in our test on one face of a metal, it went from 0.8 to 1.9 N/m with the mesh and the thickness.", "The cut leaves half of one plane on each side, and a face that ends in a whole plane can have very different values.", "The slab's two sides end in the same planes, but their atoms may lie differently, so its energy and stress are their means, and any pair of numbers has one for each.", "The slab is bare and stoichiometric. A learned potential (PET-OMat) chose its cut and starting positions, from which r²SCAN relaxed it, with its middle held. A reconstruction may have been missed, and no other thickness was tried."], "structure": {"cell": {"a": 7.327}, "sites": [["Ca", "6b", 0, 0.5, 0.5], ["Ni", "8c", 0.1227, 0.1227, 0.1227], ["Ga", "8c", 0.3054, 0.3054, 0.3054]], "relaxed_in": "r²SCAN", "starting_structure": "a calculated one from the Materials Project", "slab": {"atoms": 66, "thickness_A": 11.0, "surface_cell": {"a": 7.33, "b": 14.65, "gamma": 90.0}}}, "values": {"mean_surface_energy_J_per_m2": 1.39, "work_function_eV": [2.79, 2.87], "mean_tensile_surface_stress_averaged_over_directions_N_per_m": 0.7, "outer_atoms_move_out_from_slab_middle_A": [{"Ca": -0.21}, {"Ca": -0.23}]}, "ground_state": {"method": "r²SCAN", "program": "dft", "energy_above_hull_meV_per_atom": 0, "magnetic_order": "none"}, "notes_on_the_results": {"notes": ["The cut breaks 22.4 Ca–Ga (3.01 to 3.47 Å), 11.2 Ca–Ni (3.04 Å), 7.5 Ca–Ca (3.66 Å), 7.5 Ni–Ga (2.44 Å) and 7.5 Ni–Ni (2.54 Å) bonds per nm², for the two new faces together.", "Another cut of this face gives 1.42 J/m², as the mean of its two sides."]}, "run_times": {"this_property": ["The learned potential PET-OMat, first guess at the structure, which DFT may not use (11 atoms): 6 s on 4 vCPUs (AMD EPYC).", "The learned potential PET-OMat, screening and relaxations of candidate slabs, 3 runs (at most 112 atoms): from 53 s (1 face) to 3.3 min (8 faces) on 16 vCPUs, summing to 5.4 min.", "r²SCAN relaxation in a fixed cell (22 atoms, 36 k-points, cell with vacuum, 10 steps): 2.9 min on 4 vCPUs (Intel Xeon 6975P-C).", "r²SCAN relaxation in a fixed cell, 2 runs (44 atoms, 24 k-points, cell with vacuum): 1.8 min (4 steps) and 2.4 min (5 steps) on 16 vCPUs.", "r²SCAN single point, 5 runs: from 93 s (22 atoms, 81 k-points, cell with vacuum) to 15 min (44 atoms, 54 k-points, cell with vacuum) on 4 vCPUs, summing to 32 min.", "r²SCAN single point (22 atoms, 576 k-points): 2.1 min on 16 vCPUs (AMD EPYC).", "r²SCAN relaxation in a fixed cell, 3 runs (cell with vacuum): from 40 s (33 atoms, 25 k-points, 4 steps) to 3.8 min (66 atoms, 15 k-points, 5 steps) on 16 vCPUs (AMD EPYC), summing to 5.4 min.", "r²SCAN single point, 3 runs (cell with vacuum): from 52 s (22 atoms, 81 k-points) to 8.3 min (66 atoms, 32 k-points) on 16 vCPUs, summing to 10 min.", "r²SCAN single point (11 atoms, 1,152 k-points): 2.1 min on 4 vCPUs (AMD EPYC).", "Together these used 9.7 vCPU-hours.", "These runs were for 6 cuts of its faces together."]}}